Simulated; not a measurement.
{"formula": "K3GaSb2", "space_group": "Ibam", "property": "refractive index and optical absorption", "method": {"name": "r²SCAN+rVV10 by independent particles, moved to HSE06's gap, without excitons, local fields, phonons or spin–orbit coupling", "program": "dft", "known_error": "In our tests on 54 crystals with direct gaps over 1.2 eV, it missed the refractive index measured below the gap by 3% on average, while Abbe numbers were about a quarter too high, and absorption near the edge was often only half the measured."}, "notes": ["If p, d or f levels of Sb form a band edge, spin–orbit coupling mixes them, which can shrink the spread between polarisations.", "The onsets share the error of HSE06's gap. In our tests on 150 semiconductors to which it gave 1 to 4 eV, HSE06 missed the measured gap by 0.3 eV on average, and was up to about 1 eV too narrow in ionic ones.", "The remaining notes are on the crystal's structure and ground state.", "Without spin–orbit coupling, a narrow gap in r²SCAN+rVV10 of a compound of Sb, Te, Hg or Tl can be too wide as well as too narrow."], "caution": "Some of these results are doubtful; see the notes after them.", "structure": {"cell": {"a": 8.517, "b": 14.477, "c": 7.229}, "sites": [["K", "4a", 0, 0, 0.25], ["K", "8j", 0.1906, 0.3259, 0], ["Ga", "4b", 0.5, 0, 0.25], ["Sb", "8j", 0.1854, 0.5921, 0]], "relaxed_in": "r²SCAN+rVV10", "starting_structure": "a calculated one from the Open Quantum Materials Database"}, "values": {"refractive_index_at_long_wavelengths": 2.81, "electronic_permittivity": 7.88, "refractive_index_at_589_nm": 3.24, "refractive_index_at_589_nm_by_polarisation": {"along a": 3.37, "along b": 2.81, "along c": 3.51}, "birefringence_at_long_wavelengths": 0.228, "birefringence_at_589_nm": 0.703, "abbe_number": null, "onset_of_direct_absorption_at_1_per_μm_eV": 1.44, "onset_above_band_gap_eV": 0.17, "onset_of_direct_absorption_at_10_per_μm_eV": 1.56, "direct_absorption_at_589_nm_per_μm": 15, "efficiency_of_an_ideal_solar_cell_0.5_μm_thick_by_direct_absorption_percent": 28.8}, "ground_state": {"method": "r²SCAN+rVV10", "program": "dft", "energy_above_hull_meV_per_atom": 14, "magnetic_order": "none"}, "notes_on_the_results": {"notes": ["Every transition is moved up by 0.23 eV, which makes the least direct gap 1.34 eV, as in HSE06. The band gap in HSE06 is 1.26 eV, and without phonons nothing is absorbed between the two.", "The transition across r²SCAN+rVV10's least direct gap, at Γ, is allowed: its Kane energy 2|p|²/m is 1.77 eV, as a mean over polarisations (0.00 along a, 5.3 along b and 0.00 along c). Another strong transition lies only 0.14 eV higher, and isn't counted.", "Some polarisation reaches 1 per μm at 1.38 eV, and at 1.48 eV all of them do, a spread of 0.10 eV. By axis, it is first reached at 1.45 eV along a, 1.38 eV along b and 1.48 eV along c.", "Up to 8 eV, the mean ε₂, smoothed by 0.1 eV, has a peak of 12 at 3.4 eV.", "Light of 589 nm lies above the direct gap, so the index there is the real part of a complex one, which we haven't tested and which can change fast with the wavelength. The mean index doesn't rise from 656 nm to 486, where it is 3.18 and 3.08, so it has no Abbe number.", "Sunlight (AM1.5G) offers 37.1 mA/cm² above the band gap of 1.26 eV, of which a film 500 nm thick on a mirror, with no reflection at its front, absorbs 32.5 by direct transitions. With only the radiative loss of a perfect absorber with that gap, a film's efficiency would be 28.8%.", "Spin–orbit coupling, which is left out, narrows the least direct gap by 0.14 eV, and may move the onsets by as much."]}, "run_times": {"this_property": ["HSE06 single point with band energies (12 atoms, 32 k-points, bands at 8 k-points): 43 s on 16 vCPUs (AMD EPYC).", "r²SCAN+rVV10 single point with independent-particle optics (12 atoms, 75 k-points, 146 bands, k·p interpolation between the k-points): 88 s on 4 vCPUs (AMD EPYC).", "r²SCAN+rVV10 single point with independent-particle optics (12 atoms, 75 k-points, 1 k-point for the optics, 21 empty bands): 69 s on 4 vCPUs (Intel Xeon).", "Together these used 22 vCPU-minutes."]}}